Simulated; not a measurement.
{"formula": "KAsO3", "space_group": "Pbcn", "property": "spin–orbit splittings at the band edges", "method": {"name": "r²SCAN with spin–orbit coupling", "program": "dft", "known_error": "In our tests on 11 semiconductors with no atom heavier than tellurium, r²SCAN's split-off energies were typically 5% under the measured ones (in Carrier and Wei, arXiv:cond-mat/0403409), while its gaps are usually too narrow, and its spin splittings have had only one test against measurement (Sakano et al., arXiv:1205.3005)."}, "notes": ["The bands, and so the gap, were made self-consistent with spin–orbit coupling, with no atom moved.", "The crystal has an inversion, which with time reversal keeps every level twofold, so no band's spins are split.", "The remaining notes are on the crystal's structure and ground state.", "The gap in r²SCAN is typically 20 to 30% too narrow, by our tests."], "values": {"r²SCAN_gap_without_the_coupling_eV": 4.12, "r²SCAN_gap_with_the_coupling_eV": 4.12, "valence_top_at": "Γ", "conduction_bottom_at": "Γ", "valence_spin_splitting_meV": 0, "valence_spin_splitting_coefficient_α_eV_Å": 0, "conduction_spin_splitting_meV": 0, "conduction_spin_splitting_coefficient_α_eV_Å": 0}, "structure": {"cell": {"a": 11.373, "b": 11.504, "c": 4.904}, "sites": [["K", "4c", 0, 0.1098, 0.25], ["K", "4c", 0, 0.6896, 0.25], ["As", "8d", 0.2304, 0.4114, 0.2192], ["O", "8d", 0.1263, 0.1002, 0.7475], ["O", "8d", 0.1393, 0.3058, 0.2891], ["O", "8d", 0.1865, 0.4582, 0.8895]], "relaxed_in": "r²SCAN", "starting_structure": "a measured one from the Crystallography Open Database"}, "ground_state": {"method": "r²SCAN", "program": "dft", "energy_above_hull_meV_per_atom": 0, "magnetic_order": "none"}, "notes_on_the_results": {"notes": ["Without the coupling, neither edge is a threefold level that lies clear of the other bands, so no split-off energy is given."]}, "run_times": {"this_property": ["r²SCAN+SOC single point with band energies (40 atoms, 16 k-points, with a search for the band edges over many further k-points): 54 s on 16 vCPUs (Intel Xeon)."]}}